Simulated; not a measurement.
{"formula": "Zn2Ta2O7", "space_group": "C2/m", "property": "surface energy and band edges", "of": {"face": "(2 0 1)", "termination": "O (out of 3 O), with half a plane of Zn at 1.58 Å, Ta at 1.84 Å, 3 O at 2.49 Å, O at 2.83 Å, 2 O (out of 3 O) at 3.16 Å and Ta at 3.82 Å beneath it as cut"}, "method": {"name": "r²SCAN on a slab", "program": "dft"}, "notes": ["The cut isn't flat, but goes round some atoms.", "The cut breaks 13.5 Zn–O (1.94 to 2.12 Å) and 6.8 Ta–O (2.26 Å) bonds per nm², besides 3.4 Zn–O (2.45 Å) contacts, for the two new faces together.", "The slab is bare and stoichiometric. A learned potential (PET-OMat) chose its cut and starting positions, from which r²SCAN relaxed it, with its middle held.", "The values leave out spin–orbit coupling.", "The remaining notes are on the crystal's structure and ground state.", "In a wide-gap oxide of Ti, V, Nb, Ta, Mo or W, the gap in r²SCAN is typically 0 to 15% below the measured edge of absorption, by our tests."], "caution": "Some of these results are doubtful; see the notes after them.", "structure": {"cell": {"a": 6.729, "b": 8.5, "c": 5.33, "beta": 104.14}, "sites": [["Zn", "4g", 0, 0.3145, 0], ["Ta", "4i", 0.2495, 0, 0.3977], ["O", "2c", 0, 0, 0.5], ["O", "4i", 0.4523, 0, 0.7273], ["O", "8j", 0.2127, 0.1817, 0.2075]], "relaxed_in": "r²SCAN", "starting_structure": "a calculated one from the Alexandria database", "slab": {"atoms": 55, "thickness_A": 12.5, "surface_cell": {"a": 8.16, "b": 8.16, "gamma": 62.8}}}, "values": {"surface_energy_J_per_m2": null, "ionisation_energy_eV": null, "electron_affinity_eV": null}, "ground_state": {"method": "r²SCAN", "program": "dft", "energy_above_hull_meV_per_atom": 101, "magnetic_order": "none"}, "notes_on_the_results": {"notes": ["More than 3.5 Å below the face, neighbouring atoms move 0.6 Å against each other as the slab relaxes, so it may no longer be a piece of this crystal. So its figures are unreliable, and none is given as a value.", "The remaining notes are on the crystal's structure and ground state.", "Another structure of this formula, one built by analogy with a form of Zn₂V₂O₇, in space group C2/c, lies 24 meV per atom below the crystal."], "on_the_method": {"known_error": "None applies, since it gives no value."}}, "run_times": {"this_property": ["The learned potential PET-OMat, first guess at the structure, which DFT may not use (11 atoms): 7 s on 4 vCPUs (AMD EPYC).", "The learned potential PET-OMat, screening and relaxations of candidate slabs, 2 runs (at most 128 atoms): 4.2 min (1 face) and 14 min (13 faces) on 16 vCPUs (AMD EPYC).", "r²SCAN relaxation in a fixed cell, 2 runs (4 k-points, cell with vacuum, 7 steps): 32 s (55 atoms) and 66 s (110 atoms) on 16 vCPUs (AMD EPYC).", "r²SCAN single point, 3 runs: from 9 s (22 atoms, 60 k-points) to 50 s (110 atoms, 6 k-points, cell with vacuum) on 16 vCPUs (AMD EPYC), summing to 78 s.", "r²SCAN single point (11 atoms, 90 k-points): 7 s on 4 vCPUs (AMD EPYC).", "r²SCAN single point with band energies, 2 runs (11 atoms, bands at 1 k-point): 7 s (48 k-points) and 7 s (36 k-points) on 4 vCPUs (AMD EPYC).", "HSE06 single point with band energies (11 atoms, 36 k-points, bands at 5 k-points): 32 s on 16 vCPUs (AMD EPYC).", "Together these used 5.8 vCPU-hours.", "These runs were for 2 cuts of its faces together."]}}